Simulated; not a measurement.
{"formula": "In3Ga2Sn4", "space_group": "C2/c", "property": "Bader charges", "method": {"name": "r²SCAN, with Bader's analysis of the density", "program": "our DFT code", "known_error": "In our tests on over 100 crystals, our DFT code's and VASP's mean charges of an element differed by 0.01 e in the median, and by about 0.3 e at most, in perchlorates, where our DFT code's match a calculation with all the electrons."}, "notes": ["Sites are numbered by element in the order of the structure's list, and are given only where an element's atoms differ by 0.05 e or more.", "A Bader charge is not an oxidation state: in a salt it's usually smaller, and in an alloy it also counts how the atoms share the space.", "Our own script averages the atoms' charges, and gives any maximum of the density on a bond between two like atoms of a non-metal or metalloid to those atoms.", "Electrons between the atoms, as in an electride, count as an atom's unless the density has a maximum there.", "The values leave out spin–orbit coupling.", "The remaining notes are on the crystal's structure and ground state.", "r²SCAN puts grey tin, the reference for Sn, about 0.1 eV per atom too far below white tin, the metal (against the real difference in Mehl et al., arXiv:2010.07168). So a metal's formation energy can be about 0.1 eV too high for each Sn atom, as our fit to measured intermetallics also finds, with a wide scatter. That changes its energy above the hull only where elemental Sn is a competing phase."], "caution": "The crystal's structure or ground state is in some doubt; see the notes after the results.", "values": {"mean_charges_e": {"In": 0.17, "Ga": -0.08, "Sn": -0.09}, "charges_of_unlike_sites_e": {"Sn1": -0.12, "Sn2": -0.06}, "mean_basin_volumes_Å3": {"In": 26.9, "Ga": 21.1, "Sn": 28.8}}, "structure": {"cell": {"a": 13.71, "b": 11.532, "c": 6.788, "beta": 117.33}, "sites": [["In", "4e", 0, -0.0381, 0.25], ["In", "8f", 0.0758, 0.4007, 0.0722], ["Ga", "8f", 0.2645, 0.1191, 0.4761], ["Sn", "8f", 0.0797, 0.202, 0.4989], ["Sn", "8f", 0.2401, 0.1242, 0.0494]], "relaxed_in": "r²SCAN", "starting_structure": "a calculated one from the Alexandria database"}, "ground_state": {"method": "r²SCAN", "program": "our DFT code", "energy_above_hull_meV_per_atom": 101, "magnetic_order": "none"}, "notes_on_the_results": {"notes": ["The remaining notes are on the crystal's structure and ground state.", "The crystal's relaxation moved far from the starting structure."]}, "run_times": {"this_property": ["Our DFT code, r²SCAN single point with Bader charges (18 atoms, 180 k-points): 41 s on 16 vCPUs (Intel Xeon)."]}}